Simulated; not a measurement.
{"formula": "La2GaAl3", "space_group": "Fmmm", "property": "plasma frequency and Fermi velocity", "method": {"name": "r²SCAN", "program": "The DFT code and BoltzTraP2 26.3.1", "known_error": "In our tests on 28 metals, its plasma frequencies missed the measured ones by 13% in the median and were mostly too high, most of all in the magnets Fe and FeSn, at 1.7 and 2.6 times the measured."}, "notes": ["BoltzTraP2 interpolated the bands from 832 irreducible k-points. The sums over the Fermi surface are at 300 K, without spin–orbit coupling. The plasma frequency is Drude's, unscreened. All electrons are taken to have one mean free path λ, which isn't calculated. Correlations that make electrons heavier are left out."], "values": {"plasma_frequency_eV": 3.5, "rms_fermi_velocity_1e5_m_per_s": 4.74, "resistivity_times_mean_free_path_1e-16_ohm_m2": 20.0, "lowest_plasma_frequency_eV": 2.89, "highest_plasma_frequency_eV": 3.81, "resistivity_times_mean_free_path_along_best_axis_1e-16_ohm_m2": 17.2, "resistivity_times_mean_free_path_along_worst_axis_1e-16_ohm_m2": 26.8}, "structure": {"cell": {"a": 8.823, "b": 8.995, "c": 15.268}, "sites": [["La", "8f", 0.25, 0.25, 0.25], ["La", "8h", 0, 0.2484, 0], ["Ga", "8i", 0, 0, 0.1669], ["Al", "8i", 0, 0, 0.3317], ["Al", "16n", 0.2481, 0, 0.0843]], "relaxed_in": "r²SCAN", "starting_structure": "a calculated one from the Alexandria database"}, "ground_state": {"method": "r²SCAN", "program": "dft", "energy_above_hull_meV_per_atom": 16, "magnetic_order": "none"}, "notes_on_the_results": {"notes": ["The plasma frequency is 3.81 eV along a, 3.71 along c and 2.89 along b, with a root mean square of 3.50. On their own k-mesh, these sums have 0.52 states per eV and atom at the Fermi level.", "The resistivity times λ is 17.2 × 10⁻¹⁶ Ω m² along a, 18.5 along c and 26.8 along b, with a harmonic mean of 20.0."]}, "run_times": {"this_property": ["r²SCAN single point with band energies, 7 runs (12 atoms, 147 k-points): from 9 s (bands at 50 k-points) to 31 s (bands at 832 k-points) on 16 vCPUs (AMD EPYC), summing to 2.1 min.", "BoltzTraP2, band interpolation and Boltzmann transport, 4 runs (12 atoms, 6 bands): from 3 s (50 irreducible k-points) to 6 s (832 irreducible k-points) on 4 vCPUs (AMD EPYC), summing to 17 s.", "Together these used 35 vCPU-minutes."]}}